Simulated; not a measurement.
{"formula": "CsBrO4", "space_group": "I4_1/amd", "property": "elastic stiffness", "method": {"name": "r²SCAN, from the stresses under small strains with the atoms relaxed, at 0 K", "program": "dft", "known_error": "In our tests of r²SCAN on semiconductors and insulators without moments, the bulk modulus was typically 6% from the measured one (167 crystals), and the shear modulus 4%, mostly too high (57)."}, "notes": ["The remaining notes are on the crystal's structure and ground state.", "The gap in r²SCAN is typically 20 to 30% too narrow, by our tests."], "caution": "Some of these results are doubtful; see the notes after them.", "structure": {"origin_choice": 2, "cell": {"a": 5.74, "c": 14.746}, "sites": [["Cs", "4a", 0, 0.75, 0.125], ["Br", "4b", 0, 0.25, 0.375], ["O", "16h", 0, 0.0172, 0.3126]], "relaxed_in": "r²SCAN", "starting_structure": "a measured one from the Crystallography Open Database"}, "values": {"bulk_modulus_GPa": null, "shear_modulus_GPa": null, "young_modulus_GPa": null, "poisson_ratio": null, "elastically_stable": null, "elastic_constants_GPa": null, "density_g_per_cm3": 3.78}, "ground_state": {"method": "r²SCAN", "program": "dft", "energy_above_hull_meV_per_atom": 256, "magnetic_order": "none"}, "notes_on_the_results": {"notes": ["A strain of about 1% moves atoms by up to 0.44 Å, too far for the stresses to be taken as linear in it, so there are no reliable elastic constants. The crystal is very soft along that motion, or unstable. Atoms of the site O move furthest, one of them roughly along [201], under the strain ε₂ = +1%, ε₅ = −1.5% (x along a and y in the plane of a and b).", "A linear fit to the stresses all the same gives, in GPa, C₁₁ = 32.8, C₁₂ = 13.3, C₁₃ = 10.3, C₃₃ = 30.1, C₄₄ = −0.6, C₆₆ = 10.1 (atoms relaxed under strains of about 1%, x along a and y in the plane of a and b). By those the crystal would be mechanically unstable, but such a fit can't show that it is. These numbers may be far off, and don't count as results."]}, "run_times": {"this_property": ["r²SCAN relaxation in a fixed cell for the elastic constants, 2 runs (12 atoms, 75 k-points): 12 s (10 steps) and 13 s (9 steps) on 16 vCPUs (AMD EPYC).", "r²SCAN relaxation in a fixed cell for the elastic constants, 2 runs (12 atoms, 75 k-points, 3 steps): 9 s each on 4 vCPUs (Intel Xeon 6975P-C).", "Together these used 7.9 vCPU-minutes."]}}